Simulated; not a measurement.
{"formula": "GaSn2Ge", "space_group": "I-42d", "property": "electric field gradients and quadrupole couplings", "method": {"name": "r²SCAN", "program": "dft", "known_error": "In our tests on 74 crystals, 83 quadrupole couplings of various elements lay typically 10% from the measured ones, and within 25% four times in five, though small ones can be far off."}, "notes": ["The gradients are for atoms at rest. Vzz is the tensor's principal value of largest size. A coupling is the size of eQVzz/h, for the isotope's tabulated quadrupole moment Q (Stone, IAEA, INDC(NDS)-0833, 2021).", "Spin–orbit coupling is left out, which can move the gradients at and beside Sn. In our tests it moved some heavy elements' by next to nothing, and Bi's in Bi₂Se₃ by over half.", "The remaining notes are on the crystal's structure and ground state.", "r²SCAN puts grey tin, the reference for Sn, about 0.1 eV per atom too far below white tin, the metal (against the real difference in Mehl et al., arXiv:2010.07168). So a metal's formation energy can be about 0.1 eV too high for each Sn atom, as our fit to measured intermetallics also finds, with a wide scatter. That changes its energy above the hull only where elemental Sn is a competing phase."], "caution": "Some of these results are doubtful; see the notes after them.", "structure": {"cell": {"a": 6.198, "c": 12.077}, "sites": [["Ga", "4a", 0, 0, 0], ["Sn", "8d", 0.2501, 0.25, 0.125], ["Ge", "4b", 0, 0, 0.5]], "relaxed_in": "r²SCAN", "starting_structure": "a calculated one from the Alexandria database"}, "values": {"sites": {"Ga": {"Vzz_1e21_V_per_m2": 1.79, "asymmetry": 0.0, "Vzz_axis": "along c", "isotope": "69Ga", "quadrupole_coupling_size_MHz": 7.41, "highest_NQR_line_MHz": 3.71}, "Sn": {"Vzz_1e21_V_per_m2": 4.53, "asymmetry": 0.44}, "Ge": {"Vzz_1e21_V_per_m2": 0.43, "asymmetry": 0.0, "isotope": "73Ge", "quadrupole_coupling_size_MHz": 2.03, "highest_NQR_line_MHz": 0.338}}}, "ground_state": {"method": "r²SCAN", "program": "dft", "energy_above_hull_meV_per_atom": 97, "magnetic_order": "none"}, "notes_on_the_results": {"notes": ["By Löwdin's projections, Ga's p orbital along the axis of Vzz holds 0.67 electrons, and the two across it 0.72 each on average. These counts move charge from anions to cations, so they compare only between sites with like neighbours, and to about 0.03 electron. In our tests an imbalance of under 0.2 electron followed the gradient poorly.", "At Sn and Ge, a coarser mesh of k-points may change the gradient by up to a quarter, or by 0.04 × 10²¹ V/m² where it is small."]}, "run_times": {"this_property": ["r²SCAN single point with electric field gradients (8 atoms, 2,025 k-points): 18 s on 16 vCPUs (AMD EPYC).", "r²SCAN single point with electric field gradients (8 atoms, 864 k-points): 32 s on 4 vCPUs (AMD EPYC).", "r²SCAN single point (8 atoms, 392 k-points): 24 s on 4 vCPUs (AMD EPYC).", "Together these used 8.5 vCPU-minutes."]}}